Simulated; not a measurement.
{"formula": "LaSnF5", "space_group": "C2/c", "property": "electric field gradients and quadrupole couplings", "method": {"name": "r²SCAN", "program": "dft", "known_error": "In our tests on 74 crystals, 83 quadrupole couplings of various elements lay typically 10% from the measured ones, and within 25% four times in five, though small ones can be far off."}, "notes": ["The gradients are for atoms at rest. Vzz is the tensor's principal value of largest size. A coupling is the size of eQVzz/h, for the isotope's tabulated quadrupole moment Q (Stone, IAEA, INDC(NDS)-0833, 2021). A site's number counts its element's sites in the structure's order.", "Spin–orbit coupling is left out, which can move the gradients at and beside Sn. In our tests it moved some heavy elements' by next to nothing, and Bi's in Bi₂Se₃ by over half.", "The remaining notes are on the crystal's structure and ground state.", "The gap of a halide in r²SCAN is typically 25 to 35% too narrow, by our tests."], "structure": {"cell": {"a": 9.171, "b": 7.633, "c": 9.032, "beta": 109.49}, "sites": [["La", "4a", 0, 0, 0], ["Sn", "4e", 0, 0.4842, 0.25], ["F", "4e", 0, 0.9281, 0.25], ["F", "8f", 0.0502, 0.2868, 0.1126], ["F", "8f", 0.2407, 0.4288, 0.4067]], "relaxed_in": "r²SCAN", "starting_structure": "a calculated one from the Alexandria database"}, "values": {"sites": {"La": {"Vzz_1e21_V_per_m2": 14.0, "asymmetry": 0.53, "Vzz_axis": "at 79° to its shortest bond (to F)", "isotope": "139La", "quadrupole_coupling_size_MHz": 69.8, "highest_NQR_line_MHz": 14.5}, "Sn": {"Vzz_1e21_V_per_m2": -19.0, "asymmetry": 0.39}, "F1": {"Vzz_1e21_V_per_m2": 2.08, "asymmetry": 0.03}, "F2": {"Vzz_1e21_V_per_m2": 8.08, "asymmetry": 0.21}, "F3": {"Vzz_1e21_V_per_m2": 5.04, "asymmetry": 0.06}}}, "ground_state": {"method": "r²SCAN", "program": "dft", "energy_above_hull_meV_per_atom": 151, "magnetic_order": "none"}, "run_times": {"this_property": ["r²SCAN single point with electric field gradients (14 atoms, 128 k-points): 23 s on 4 vCPUs (AMD EPYC)."]}}